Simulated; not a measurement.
{"formula": "MgIn", "space_group": "P4/mmm", "property": "Raman spectrum", "method": {"name": "harmonic modes at Γ, from force constants by perturbation theory in r²SCAN", "program": "The DFT code, with our own scripts for the modes and their symmetries", "known_error": "In our tests on 8 metals, half of 23 measured Raman lines were met within 2.1%, but three were 13 to 15% off."}, "notes": ["The k-points can move a metal's low modes far: in our tests a denser mesh raised one by half in one metal, and made a large imaginary one real in another."], "values": {"lines_allowed_by_symmetry": 0, "strongest_line_cm-1": null, "strongest_line_percent_of_area": null, "strongest_line_efficiency_1e-9_per_cm_per_sr": 0, "total_efficiency_1e-9_per_cm_per_sr": 0, "lines": [], "optical_modes_by_where_symmetry_allows_them": {"infrared": "A2u + Eu"}}, "structure": {"cell": {"a": 3.218, "c": 4.38}, "sites": [["Mg", "1a", 0, 0, 0], ["In", "1d", 0.5, 0.5, 0.5]], "relaxed_in": "r²SCAN", "starting_structure": "a measured one from the Crystallography Open Database"}, "ground_state": {"method": "r²SCAN", "program": "dft", "energy_above_hull_meV_per_atom": 0, "magnetic_order": "none"}, "notes_on_the_results": {"notes": ["There is no first-order Raman line. Weaker scattering by pairs of phonons isn't calculated.", "A separate calculation of its harmonic spectrum, by frozen waves, found no imaginary mode at its own wavevectors."]}, "run_times": {"this_property": ["r²SCAN DFPT Γ-point phonons with their ground state (2 atoms, 4,400 k-points): 55 s on 16 vCPUs (AMD EPYC)."]}}